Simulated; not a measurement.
{"formula": "Th2In", "space_group": "I4/mcm", "property": "optical response and colour of a metal", "method": {"name": "r²SCAN", "program": "dft", "known_error": "In our tests on 21 metals, its reflectance near 633 nm missed the measured one by 4 percentage points in the median, but by 19 to 28 in copper, TiN and AuAl₂, and in an earlier test by 38 in VN."}, "notes": ["The spectrum is that of independent particles, without local fields or spin–orbit coupling. The free electrons' damping isn't calculated, but taken as 0.1 eV. The transitions between bands are smeared by 0.1 eV, and their lifetimes, which would smooth peaks and dips, are left out.", "A reflectance is a flat surface's at normal incidence, and the colour is that of its mirror reflection in daylight. They and ε are means over polarisations. The film is free-standing and has that mean ε, and the sunlight is AM1.5G. The sphere is far smaller than the wavelength, and a value for a range is a mean over photon energy. The dip is the lowest clear local minimum from 390 to 750 nm, and its place is only rough.", "The lowest plasmon is taken as the first energy at which ε₁ rises through zero with an ε₂ under 2, or under 5 if that zero is sharp. The strongest peak of energy loss can lie far higher. Over 8 eV ε₁ often grazes zero, so the plasmon can be many eV wide, and another zero could have counted. Its energy hasn't been tested against measurement."], "caution": "The crystal's structure or ground state is in some doubt; see the notes after the results.", "structure": {"cell": {"a": 7.84, "c": 6.021}, "sites": [["Th", "8h", 0.1523, 0.6523, 0], ["In", "4a", 0, 0, 0.25]], "relaxed_in": "r²SCAN", "starting_structure": "a calculated one from the Materials Project"}, "values": {"unscreened_plasma_energy_of_free_electrons_eV": 3.56, "least_unscreened_plasma_energy_over_polarisations_eV": 3.17, "polarisation_of_plasmon_and_onset": "along c", "lowest_plasmon_eV": 13.1, "interband_onset_eV": null, "reflectance_percent": {"450 nm": 69, "550 nm": 70, "633 nm": 68, "650 nm": 68}, "permittivity_at_633_nm": {"ε1": -13, "ε2": 27}, "dip_in_reflectance": {"wavelength_nm": 650, "reflectance_percent": 68}, "interband_ε2": {"0.5 eV": 112, "0.75 eV": 74, "1 eV": 61, "1.25 eV": 45, "1.5 eV": 34, "2 eV": 26, "3 eV": 8.9, "5 eV": 5.2}, "plasmonic_quality_−ε1/ε2_at_633_nm": 0.47, "colour_CIELAB": {"L*": 87, "a*": -3, "b*": 1, "C*": 3}, "sunlight_absorbed_by_an_opaque_piece_percent": 29, "daylight_through_a_10_nm_film_percent": 17, "width_of_hyperbolic_range_eV": 0.0, "absorption_of_a_small_sphere_in_water_um2_per_um3": {"400 to 700 nm": 14, "700 to 1350 nm": 3.3}, "mean_interband_ε2_from_800_to_2500_nm": 61}, "ground_state": {"method": "r²SCAN", "program": "dft", "energy_above_hull_meV_per_atom": 8, "magnetic_order": "none"}, "notes_on_the_results": {"notes": ["The free electrons' plasma energy is 3.56 eV (3.2 across c and 4.2 along c). The plasmon is given for light polarised along c, where the crystal conducts best. That polarisation's ε₁ first rises through zero at 5.55 eV, but with an ε₂ of 5.9 that is too damped to count as a plasmon. The lowest zero that is sharp, or has little loss, is the plasmon at 13.10 eV.", "Up to 8 eV, the mean ε₂ of the transitions between bands has a local peak of 7.5 at 5.7 eV. For light polarised along c, the ε₂ of the transitions between bands is already over 1 at 0.3 eV, the lowest energy that is looked at, so no onset is given. A clear window, in which it stays under 1 just above the plasmon, is looked for only where the plasmon lies under 5 eV.", "At 633 nm, by axis, ε is −7.9 + 28i across c and −22 + 24i along c. Depending on the polarisation, it reflects 64% across c and 76% along c, a contrast of 11 points by the unrounded values.", "Between 0.5 and 5 eV, a small sphere of it in water absorbs with its most prominent peak at 4.86 eV, where its cross-section for each volume is 87 μm² per μm³ and ε is −1.7 + 4.5i for the polarisation that absorbs most. The sphere's plasmon needs ε₁ near −3.5 and a small ε₂.", "From 5.07 eV to 5.35 eV, ε₁ is negative for one polarisation and positive for another. But to count as hyperbolic it has to be larger in size than ε₂ in both, and no such range is 0.05 eV wide. Within that stretch it comes nearest at 5.20 eV, where ε is 0.28 + 6.3i across c and −0.62 + 5.1i along c.", "The remaining notes are on the crystal's structure and ground state.", "Learned potentials relaxed some other structures of this formula and put them higher, and DFT didn't calculate them, so one may still be lower."]}, "run_times": {"this_property": ["r²SCAN single point with independent-particle optics (6 atoms, 7×7×7 k-mesh, 99 empty bands): 15 min on 4 vCPUs (AMD EPYC)."]}}